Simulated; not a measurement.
{"formula": "YCo(CN)6", "space_group": "P6_3/mmc", "property": "band gap under pressure", "method": {"name": "r²SCAN, from cells of slightly less and more volume with the shape and atoms relaxed, at 0 K", "program": "dft", "known_error": "In our tests of r²SCAN on nine mostly stiff crystals without moments, the gap's dE/d ln V was on average 1.0 eV from the measured one and its dE/dP 7 meV per GPa, though a soft crystal's error per GPa can be many times that."}, "notes": ["The remaining notes are on the crystal's structure and ground state.", "The gap in r²SCAN is typically 20 to 30% too narrow, by our tests.", "r²SCAN puts the magnetic metals Cr, Fe and Co too low in energy beside many of their compounds, so this crystal's energy above the hull may be too high."], "caution": "Some of these results are doubtful; see the notes after them.", "values": {"gap_slope_with_pressure_meV_per_GPa": 25.9, "gap_slope_with_log_volume_eV": -1.42, "least_direct_gap_slope_with_log_volume_eV": null, "hydrostatic_bulk_modulus_GPa": 55.1}, "structure": {"cell": {"a": 7.413, "c": 13.001}, "sites": [["Y", "2c", "1/3", "2/3", 0.25], ["Co", "2a", 0, 0, 0], ["C", "12k", 0.1183, 0.2366, 0.0833], ["N", "12k", 0.191, 0.382, 0.136]], "relaxed_in": "r²SCAN", "starting_structure": "a calculated one from the Materials Cloud three-dimensional crystals database, as copied in the data set Massive Atomic Diversity"}, "ground_state": {"method": "r²SCAN", "program": "dft", "energy_above_hull_meV_per_atom": 235, "band_gap_eV": 4.72, "magnetic_order": "none"}, "notes_on_the_results": {"notes": ["With 2% less and more volume (steps of 0.02 in ln V), and the shape and atoms relaxed, the pressure changes by +1.14 and −1.06 GPa, which is a bulk modulus of 55.1 GPa. Each 1% of volume changes a by 0.50% and c by −0.01%.", "The r²SCAN gap changes by +27 meV when squeezed and by −30 meV when stretched, so dE/d ln V is −1.42 eV and dE/dP is 25.9 meV per GPa.", "The least direct gap changes by +41 meV when squeezed and by −77 meV when stretched. Those make no single slope. The squeezed side alone gives a dE/d ln V of −2.07 eV and the stretched side −3.86, and neither counts as a result."]}, "run_times": {"this_property": ["r²SCAN relaxation in a fixed cell, 7 runs (28 atoms, 75 k-points): from 8 s (1 step) to 18 s (3 steps) on 16 vCPUs (AMD EPYC), summing to 97 s.", "r²SCAN single point with band energies, 3 runs (28 atoms, 18 k-points, bands at 25 k-points): 9 to 12 s each on 16 vCPUs (AMD EPYC), summing to 32 s.", "Together these used 34 vCPU-minutes."]}}